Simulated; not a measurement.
{"formula": "Ti5NbSn3", "space_group": "P6_3/mcm", "property": "orbital make-up of the electronic states", "method": {"name": "r²SCAN, with Löwdin's projections of the states", "program": "our DFT code", "known_error": "In our tests on 61 crystals, our DFT code and VASP agreed within 0.05 eV on a centre and 1 point on a share nine times in ten, but another choice of orbitals often changes a share by 10 to 60% of itself, and typically moves a centre by 0.1 eV, or by 0.3 for an early metal's d and 0.7 for a metal's p."}, "notes": ["Our DFT code projects the states on free atoms' orbitals, made orthogonal by Löwdin's method, and our own script averages over energy, so counts and shares are approximate.", "A shell's centre is the mean energy of the middle 80% of its filled states, over all its element's atoms, and its marks are the means around their 10% and 90% points. Its count includes its share of the bonds, so a formally empty shell has one too.", "Energies are from the Fermi level, and states are counted down to −17 eV. A shell may have gaps between its marks, so its centre is a mean and needn't be a level. Weight in a distant band can pull a mark far out, and the centre too.", "Densities of states are of both spins, and are converged to about 5%, except beside narrow peaks and in dips. Those at the Fermi level are averaged over about 0.1 eV, so beside a steep edge they take in its tail.", "The rest of the states lies in shells that aren't named, such as most elements' outer s, or in no orbital, as between the atoms. Most metals' empty p shells aren't projected on, so their neighbours' counts and shares take in part of that weight.", "These states are calculated without spin–orbit coupling, which would split Sn 5p.", "The remaining notes are on the crystal's structure and ground state.", "r²SCAN can give a metal moments that are too large, or that the real one lacks, and can choose the wrong order."], "caution": "The crystal's structure or ground state is in some doubt; see the notes after the results.", "values": {"filled_shells": {"Ti 3d": {"electrons_per_atom": 3.0, "centre_eV": -1.6, "lower_mark_eV": -4.2, "upper_mark_eV": -0.5}, "Nb 4d": {"electrons_per_atom": 4.4, "centre_eV": -2.08, "lower_mark_eV": -4.8, "upper_mark_eV": -0.6}, "Sn 5s": {"electrons_per_atom": 1.3, "centre_eV": -8.5, "lower_mark_eV": -9.6, "upper_mark_eV": -6.1}, "Sn 5p": {"electrons_per_atom": 3.1, "centre_eV": -3.34, "lower_mark_eV": -5.2, "upper_mark_eV": -1.8}}, "states_at_the_fermi_level_per_eV_per_atom": 0.64, "mean_states_per_eV_per_atom_in_ranges_from_the_fermi_level": {"−1.5 to 0 eV": 0.82, "−0.3 to 0 eV": 0.36, "0 to 0.3 eV": 0.89, "0 to 1.5 eV": 1.12}, "shares_at_the_fermi_level_percent": {"Ti 3d": 71, "Nb 4d": 17, "Sn 5p": 5, "Sn 5s": 1, "the rest": 7}, "states_at_the_fermi_level_per_eV_per_atom_of_its_element": {"Ti 3d": 0.82, "Nb 4d": 0.99, "Sn 5s": 0.011, "Sn 5p": 0.089}}, "structure": {"cell": {"a": 8.23, "c": 5.627}, "sites": [["Ti", "4d", "1/3", "2/3", 0], ["Ti", "6g", 0.3307, 0, 0.25], ["Nb", "2b", 0, 0, 0], ["Sn", "6g", 0.6637, 0, 0.25]], "relaxed_in": "r²SCAN", "starting_structure": "a calculated one from the Alexandria database"}, "ground_state": {"method": "r²SCAN", "program": "our DFT code", "energy_above_hull_meV_per_atom": 26, "magnetic_order": "antiferromagnetic"}, "notes_on_the_results": {"notes": ["Within 1.5 eV of the Fermi level the density of states, per eV and atom and averaged over about 0.1 eV, is highest (1.42) at −0.70 eV. It stays above half of that from −1.33 to −0.48 eV. Within 1.5 eV of the Fermi level it is lowest (0.28) at −0.20 eV.", "The remaining notes are on the crystal's structure and ground state.", "In its magnetic order, a distortion shifts atoms by up to 0.02 Å, which is averaged out in the structure that is given."]}, "run_times": {"this_property": ["Our DFT code, r²SCAN single point with density of states (36 atoms, 100 k-points, 486-point k-mesh for the density of states, spin-polarised): 9.8 min on 16 vCPUs (Intel Xeon)."]}}